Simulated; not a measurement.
{"material": "amorphous SiO₂/largely crystalline HfO₂ with an oxide layer of 50% Ba and 50% Ga", "family": "dipole layers between amorphous silica and largely crystalline hafnia", "design": {"dopant": "Ga", "codopant": "Ba", "share": 50}, "added_cations_1e14_per_cm2": {"Ba": 3.63, "Ga": 3.63}, "method": "Learned potentials made this structure. NEP89 quenched the two films, and PET-MAD relaxed them, and then, with every mass set to 25 u, melted the middle of the stack at 5000 K, held it at 3200 K for 4.5 ps, cooled it to 1400 K in 9 ps and then to 100 K, and relaxed it. r²SCAN at 500 eV (PAW, Γ point, dipole correction) then relaxed it for up to 12 steps, towards 0.12 eV/Å. Atoms tagged 0 stayed where the potentials put them, and those tagged 2 moved as one body. The undoped stacks' and crystalline oxides' values were calculated beforehand in the DFT code, with the same PAW files. A threshold shift is the vacuum step of a blank, which is the same stack with a layer of HfO₂, less this stack's.", "check_against_measurements": "This method missed its check: for six elements, differences between mean shifts were 0.32 V off, where 0.25 was allowed and predicting no change gives 0.44. That supports a large change's direction, and not its size. The other quantities are unchecked. No measured shift was compared for Ba. No measured shift was compared for Ga.", "limits": "There is no silicon channel, gate metal or fixed charge, and the layer was put at the interface by hand. The potentials have no explicit long-range electrostatics. PET-MAD's energies favour large dipoles more than r²SCAN's do, so it probably exaggerates differences between layers. The slab's free faces can set its gap. The melt's height is fixed by an assumed volume for each oxide, which the added thickness mostly repeats.", "note": "This is one small glass. Its step scatters from glass to glass by 0.6 to 1.2 V, depending on the layer, so only the mean of many is a prediction. A state's shares are as the DFT code divides it among the atoms, and another division would give other shares.", "zero_of_the_shifts": "The blank only adds HfO₂ to HfO₂, which should shift nothing, yet its vacuum step lies 0.26 ± 0.05 V from that of the stack with no layer, for an unknown cause. So the zero of these shifts is unsure by about that much, and those from the blank were mostly more negative than the measured ones.", "threshold_shift_of_all_cells_V": {"mean": -0.695, "standard_error": 0.082, "cells": 128, "mean_from_the_stack_with_no_layer": -0.43}, "r2SCAN": {"vacuum_step_hafnia_less_silica_eV": -0.53, "slab_gap_eV": 4.005, "highest_filled_state_shares": {"Si": 0.0, "O": 0.94, "Hf": 0.04, "Ga": 0.0, "Ba": 0.01}, "lowest_empty_state_shares": {"Si": 0.12, "O": 0.64, "Hf": 0.06, "Ga": 0.13, "Ba": 0.05}, "threshold_shift_V": -1.402, "largest_force_left_eV_per_angstrom": 0.088, "dopants": {"Ba": {"effective_coordination_number": 5.72, "oxygen_bond_angstrom": 2.747, "share_of_its_oxygens_on_Si": 0.28, "share_of_its_oxygens_on_Hf": 0.76}, "Ga": {"effective_coordination_number": 3.97, "oxygen_bond_angstrom": 1.878, "share_of_its_oxygens_on_Si": 0.33, "share_of_its_oxygens_on_Hf": 0.67}}, "Si_O_Si_bridges": 44, "oxygens_on_one_Si": 8, "O_O_bonds": 0}, "structure_from_the_learned_potentials": {"cell_angstrom": [10.5, 10.5, 29.0], "elements": "Si O O O O Si Si O O O Si O Si O O Si Si O Si Si O O O O O O O Si O O Si O O O O O O O Si O Si Si O O Si O Si O O O O Si O O O O Si O O O Si O O Si O O Si O O Si Si Si O Hf Hf O O O O O O O O Hf O Hf O O O O O Hf O Hf O Hf O O O O O Hf Hf O O Hf Hf O O O O O Hf Hf O O O O Hf Hf O O O O Hf Hf O O O O Hf Hf O O Hf Hf O Hf Hf O O O Hf O O Ga O O O O Ga Ba Ba O O O Ga Ba O Ba O Ga", "tags": "000001011011011100101010101100101100001101100101011011011110000110100100221222121111112221212121122121112212111222111122122112111222222112212211111111111111111111", "positions_angstrom": [[2.89, 8.423, 5.715], [7.888, 6.806, 6.063], [8.286, 2.009, 7.042], [9.665, 8.575, 5.567], [4.387, 8.602, 5.14], [2.548, 8.01, 15.287], [6.776, 9.222, 8.596], [4.317, 3.867, 9.299], [0.028, 4.06, 11.875], [8.072, 8.752, 7.733], [10.492, 9.582, 12.095], [0.026, 5.973, 10.163], [1.938, 3.24, 6.782], [7.739, 0.05, 9.302], [8.076, 6.337, 13.215], [8.949, 5.806, 9.829], [1.843, 8.073, 8.256], [3.144, 2.26, 6.302], [8.008, 7.479, 12.12], [1.388, 6.0, 6.257], [5.805, 2.132, 10.547], [4.971, 0.527, 5.55], [9.509, 8.255, 12.493], [1.742, 9.541, 5.358], [8.353, 4.458, 10.465], [8.966, 5.626, 8.251], [8.164, 7.046, 10.542], [8.996, 3.404, 11.501], [0.643, 9.047, 7.715], [0.4, 2.81, 6.478], [9.216, 0.698, 9.725], [2.182, 4.626, 6.019], [4.042, 7.961, 11.505], [8.265, 3.323, 12.886], [7.006, 9.18, 5.305], [5.868, 2.868, 5.994], [1.496, 6.551, 7.788], [10.315, 5.756, 5.959], [2.418, 7.88, 11.409], [5.954, 8.579, 9.801], [8.16, 8.385, 6.138], [4.616, 1.511, 11.479], [4.476, 2.079, 12.969], [10.125, 0.452, 6.087], [8.85, 5.644, 6.628], [3.182, 1.948, 10.629], [0.329, 9.528, 6.177], [2.127, 8.062, 9.814], [4.987, 1.571, 8.054], [9.098, 1.981, 10.732], [2.544, 6.665, 16.24], [9.874, 1.693, 7.059], [10.01, 10.082, 10.629], [4.888, 10.4, 11.506], [2.157, 7.042, 5.28], [6.672, 8.453, 12.243], [5.374, 8.861, 11.294], [2.233, 4.339, 10.802], [10.399, 0.129, 13.298], [5.635, 9.435, 7.47], [4.702, 1.822, 6.461], [6.578, 3.609, 8.356], [3.113, 8.473, 7.332], [0.976, 5.251, 11.222], [1.552, 9.1, 12.043], [1.97, 3.516, 8.367], [2.865, 3.346, 9.722], [10.328, 1.296, 8.544], [8.047, 4.34, 6.164], [5.469, 2.752, 9.094], [7.188, 3.207, 6.886], [5.518, 9.542, 5.856], [3.418, 2.107, 22.033], [10.418, 0.636, 23.426], [10.341, 6.502, 19.912], [6.914, 2.106, 22.037], [5.163, 4.594, 23.802], [5.169, 7.035, 23.853], [7.116, 3.491, 17.885], [5.17, 9.843, 23.799], [1.323, 0.43, 19.763], [7.256, 8.129, 17.714], [0.911, 9.946, 17.262], [5.138, 2.293, 17.869], [1.415, 1.177, 15.394], [10.393, 2.111, 19.727], [10.415, 4.634, 21.846], [10.412, 7.358, 22.04], [10.423, 9.885, 21.841], [8.841, 8.444, 20.203], [1.67, 9.84, 23.797], [6.182, 5.221, 16.794], [3.415, 4.635, 21.847], [3.024, 1.366, 19.916], [10.416, 2.109, 22.039], [7.031, 7.571, 19.593], [9.307, 0.599, 18.878], [3.416, 7.355, 22.043], [8.664, 4.594, 23.801], [1.262, 8.12, 20.125], [6.92, 7.354, 22.034], [10.494, 10.159, 15.386], [8.514, 1.915, 17.173], [2.724, 2.246, 18.047], [1.67, 1.782, 23.849], [3.419, 0.636, 23.424], [2.723, 0.597, 16.807], [8.662, 7.038, 23.86], [1.02, 8.37, 14.761], [10.086, 7.574, 18.107], [9.09, 3.072, 15.619], [3.422, 9.88, 21.842], [6.916, 5.888, 23.43], [8.664, 3.224, 22.328], [1.101, 5.382, 19.098], [6.354, 3.978, 15.02], [8.377, 5.865, 19.819], [10.132, 2.906, 18.013], [6.915, 0.638, 23.428], [8.666, 8.474, 22.325], [8.668, 3.098, 20.266], [1.664, 4.59, 23.801], [8.67, 9.847, 23.793], [3.412, 4.238, 14.443], [8.396, 4.504, 14.532], [1.665, 8.471, 22.325], [6.055, 5.825, 18.828], [5.292, 8.165, 20.22], [4.203, 0.452, 18.533], [5.164, 1.787, 23.856], [5.165, 3.226, 22.328], [5.169, 8.472, 22.326], [1.66, 7.032, 23.855], [6.917, 9.884, 21.844], [10.411, 5.886, 23.431], [7.074, 4.243, 19.739], [1.714, 2.909, 20.3], [1.667, 3.224, 22.326], [3.413, 5.886, 23.433], [4.332, 1.627, 15.873], [8.664, 1.787, 23.855], [6.917, 4.632, 21.846], [0.007, 9.447, 19.099], [6.63, 1.134, 17.277], [3.291, 9.304, 15.95], [4.794, 3.008, 14.663], [9.082, 8.322, 15.34], [5.331, 6.63, 15.76], [8.142, 5.732, 16.291], [4.572, 4.096, 17.14], [8.727, 7.378, 16.889], [6.139, 9.509, 15.879], [3.452, 6.348, 19.41], [5.257, 3.03, 19.941], [3.359, 7.459, 13.987], [8.82, 0.361, 15.972], [10.046, 7.202, 14.231], [1.692, 2.374, 13.208], [1.716, 6.493, 11.971], [1.248, 4.328, 16.73], [10.289, 5.453, 14.487], [3.845, 5.939, 14.938]]}, "structure_after_r2SCAN": {"cell_angstrom": [10.5, 10.5, 29.0], "elements": "Si O O O O Si Si O O O Si O Si O O Si Si O Si Si O O O O O O O Si O O Si O O O O O O O Si O Si Si O O Si O Si O O O O Si O O O O Si O O O Si O O Si O O Si O O Si Si Si O Hf Hf O O O O O O O O Hf O Hf O O O O O Hf O Hf O Hf O O O O O Hf Hf O O Hf Hf O O O O O Hf Hf O O O O Hf Hf O O O O Hf Hf O O O O Hf Hf O O Hf Hf O Hf Hf O O O Hf O O Ga O O O O Ga Ba Ba O O O Ga Ba O Ba O Ga", "tags": "000001011011011100101010101100101100001101100101011011011110000110100100221222121111112221212121122121112212111222111122122112111222222112212211111111111111111111", "positions_angstrom": [[2.89, 8.423, 5.715], [7.888, 6.806, 6.063], [8.286, 2.009, 7.042], [9.665, 8.575, 5.567], [4.387, 8.602, 5.14], [2.067, 8.079, 15.188], [6.776, 9.222, 8.596], [4.301, 3.889, 9.296], [-0.051, 4.031, 11.866], [8.072, 8.752, 7.733], [10.316, 9.531, 12.034], [-0.077, 6.001, 10.222], [1.938, 3.24, 6.782], [7.687, 0.072, 9.264], [7.811, 6.328, 13.084], [8.872, 5.811, 9.823], [1.843, 8.073, 8.256], [3.144, 2.26, 6.302], [7.828, 7.487, 12.011], [1.388, 6.0, 6.257], [5.756, 2.156, 10.561], [4.971, 0.527, 5.55], [9.324, 8.213, 12.394], [1.742, 9.541, 5.358], [8.282, 4.458, 10.444], [8.966, 5.626, 8.251], [8.008, 7.051, 10.436], [8.921, 3.396, 11.474], [0.643, 9.047, 7.715], [0.4, 2.81, 6.478], [9.175, 0.7, 9.692], [2.182, 4.626, 6.019], [3.951, 7.997, 11.506], [8.126, 3.294, 12.82], [7.006, 9.18, 5.305], [5.868, 2.868, 5.994], [1.496, 6.551, 7.788], [10.315, 5.756, 5.959], [2.32, 7.885, 11.459], [5.875, 8.618, 9.767], [8.16, 8.385, 6.138], [4.534, 1.546, 11.465], [4.31, 2.093, 12.944], [10.125, 0.452, 6.087], [8.85, 5.644, 6.628], [3.138, 1.951, 10.561], [0.329, 9.528, 6.177], [2.079, 8.062, 9.826], [4.987, 1.571, 8.054], [9.053, 1.981, 10.69], [2.094, 6.693, 16.069], [9.874, 1.693, 7.059], [9.926, 10.039, 10.548], [4.787, 10.434, 11.484], [2.157, 7.042, 5.28], [6.55, 8.507, 12.186], [5.26, 8.903, 11.243], [2.151, 4.337, 10.768], [10.091, 0.11, 13.187], [5.635, 9.435, 7.47], [4.702, 1.822, 6.461], [6.578, 3.609, 8.356], [3.113, 8.473, 7.332], [0.899, 5.233, 11.23], [1.389, 9.102, 12.026], [1.97, 3.516, 8.367], [2.846, 3.367, 9.72], [10.328, 1.296, 8.544], [8.047, 4.34, 6.164], [5.45, 2.766, 9.098], [7.188, 3.207, 6.886], [5.518, 9.542, 5.856], [2.729, 2.228, 21.871], [9.728, 0.757, 23.264], [9.662, 6.563, 19.8], [6.224, 2.227, 21.875], [4.473, 4.715, 23.641], [4.479, 7.156, 23.692], [6.512, 3.55, 17.746], [4.48, 9.964, 23.637], [0.705, 0.504, 19.566], [6.612, 8.189, 17.515], [0.313, 9.98, 17.135], [4.532, 2.34, 17.723], [0.818, 1.263, 15.335], [9.722, 2.136, 19.632], [9.725, 4.755, 21.684], [9.723, 7.479, 21.878], [9.733, 10.006, 21.68], [8.162, 8.532, 20.036], [0.981, 9.962, 23.635], [5.675, 5.307, 16.609], [2.726, 4.756, 21.685], [2.391, 1.478, 19.791], [9.726, 2.23, 21.878], [6.367, 7.651, 19.406], [8.639, 0.642, 18.734], [2.726, 7.476, 21.881], [7.974, 4.715, 23.639], [0.596, 8.206, 19.99], [6.23, 7.475, 21.872], [9.934, 10.213, 15.276], [7.912, 1.948, 17.066], [2.21, 2.371, 17.901], [0.98, 1.903, 23.687], [2.729, 0.757, 23.262], [2.128, 0.645, 16.725], [7.972, 7.159, 23.698], [0.534, 8.418, 14.701], [9.452, 7.656, 17.978], [8.578, 3.112, 15.573], [2.732, 10.001, 21.68], [6.227, 6.009, 23.268], [7.975, 3.345, 22.166], [0.454, 5.502, 18.974], [5.95, 4.058, 14.831], [7.693, 5.952, 19.656], [9.532, 2.938, 17.929], [6.225, 0.759, 23.266], [7.976, 8.595, 22.163], [7.989, 3.186, 20.112], [0.974, 4.711, 23.64], [7.98, 9.968, 23.631], [2.974, 4.304, 14.165], [7.98, 4.515, 14.427], [0.976, 8.592, 22.163], [5.382, 5.889, 18.622], [4.635, 8.254, 20.047], [3.557, 0.507, 18.421], [4.474, 1.908, 23.694], [4.475, 3.347, 22.166], [4.479, 8.593, 22.164], [0.97, 7.154, 23.693], [6.227, 10.005, 21.683], [9.722, 6.007, 23.269], [6.398, 4.317, 19.584], [1.03, 2.973, 20.138], [0.977, 3.345, 22.164], [2.723, 6.007, 23.271], [3.708, 1.63, 15.698], [7.974, 1.908, 23.693], [6.227, 4.753, 21.684], [-0.64, 9.509, 18.954], [6.009, 1.178, 17.108], [2.763, 9.364, 15.9], [4.339, 3.12, 14.663], [8.573, 8.377, 15.19], [4.844, 6.674, 15.518], [7.62, 5.798, 16.155], [4.087, 4.057, 16.716], [8.124, 7.472, 16.738], [5.581, 9.637, 15.615], [2.749, 6.638, 19.162], [4.592, 3.104, 19.763], [2.899, 7.631, 13.856], [8.24, 0.417, 15.824], [9.624, 7.203, 14.212], [1.527, 2.179, 13.124], [1.652, 6.467, 11.953], [0.68, 4.328, 16.636], [9.882, 5.468, 14.501], [3.347, 6.005, 14.7]]}, "run_times": ["melt and quench of 2 cells with the learned potential PET-MAD, 64 runs (162 atoms): 2,363 to 5,085 s each on 4 vCPUs (AMD EPYC, Intel Xeon).", "r²SCAN relaxation, 128 runs (162 atoms): 105 to 721 s each on 16 vCPUs (AMD EPYC, Intel Xeon).", "HSE06 single point, 4 runs (162 atoms): 420 to 1,134 s each on 16 vCPUs (AMD EPYC, Intel Xeon)."]}